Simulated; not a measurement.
{"material": "amorphous Zn₀.₆Zr₀.₄O₁.₄ on 4H-SiC", "family": "amorphous insulators on GaN and silicon carbide", "design": {"channel": "4H-SiC", "host": "Zn", "guest": "Zr", "share": 0.4, "nitrogen": 0}, "what": "one cell of amorphous Zn₀.₆Zr₀.₄O₁.₄", "formula": "Zn30Zr20O70", "method": "Quenched from the melt with the learned potential PET-MAD, which also gave the vibrations, and relaxed with its cell in r²SCAN (our DFT code). The gap with vibrations is from one snapshot, so its difference from the gap at rest is noisy. A gap is at Γ. It passes over one filled level for every 20 anions, and up to as many empty ones that are spread over fewer than ten atoms. The optical permittivity is from r²SCAN in VASP.", "check_against_measurements": {"summary": "Barriers for holes were compared with 18 photoemission values from three groups, mostly of simple oxides on GaN. A change of insulator within one group's values was 0.63 eV off, against 1.03 eV for predicting no change, but among the metal oxides alone it was hardly better than predicting no change. Barriers for electrons failed the same check (1.6 eV off, no better than no change), and oxynitrides, the interface's own dipole and the other properties are unchecked.", "properties": {"barrier for holes": {"bar": "missed, with an error in a change of 0.63 eV, where 0.5 was allowed and predicting no change gives 1.03", "least_change_taken_as_resolved": "0.65 eV"}}, "failed": {"barrier for electrons": "an error in a change of 1.63 eV, against a bar of 0.50 and 1.60 for predicting no change"}}, "known_limit": "Against 12 measured cases on GaN and SiC, ten of this method's conduction edges were within about 0.8 eV, as often high as low. MgO's was about 3 eV too low, and that of an oxide of Al and Ti 1.5 eV too high. So a change in the barrier for electrons between insulators was no better than predicting none.", "caveats": ["By our own rule, a cell is partly crystallised if its cations' strongest Bragg peak is over half a perfect crystal's. Glassy ones have 0.15 to 0.4 of it, and some lie between.", "The hybrid's gaps of these glasses can miss those of real films by about 2 eV either way. Silica's is 9.9 eV against a measured 8.9 (Afanas'ev and Stesmans, 2000), and MgO's barriers on GaN are 2.3 eV for holes and 0.1 for electrons, against a measured 1.2 and 2.8 (Supardan and colleagues, 2019)."], "quench_ps": 15.0, "partly_crystallised": false, "density_g_cm3": 5.276, "optical_permittivity_zz": 4.142, "gap_ev": {"r2scan": 2.946, "hse06": 4.122, "dielectric_dependent_pbe0": 4.778, "dielectric_dependent_pbe0_with_vibrations": 4.489}, "cations": {"Zn": {"anions_around": 4.033, "median_bond_angstrom": 1.983}, "Zr": {"anions_around": 6.35, "median_bond_angstrom": 2.134}}, "largest_force_left_ev_angstrom": 0.07, "structure_from_learned_potential": {"lattice_angstrom": [[11.554, 0.0, 0.0], [0.0, 11.554, 0.0], [0.0, 0.0, 11.554]], "sites_fractional": [["Zr", 0.0171, 0.6545, 0.4308], ["Zn", 0.7436, 0.3672, 0.5338], ["Zr", 0.0746, 0.7924, 0.738], ["Zn", 0.0525, 0.1929, 0.9102], ["Zr", 0.6755, 0.8051, 0.4354], ["O", 0.7057, 0.4585, 0.6595], ["O", 0.121, 0.3577, 0.9113], ["O", 0.0807, 0.8998, 0.8833], ["O", 0.9126, 0.4, 0.2692], ["Zn", 0.3407, 0.4866, 0.5984], ["O", 0.2306, 0.2154, 0.6481], ["Zn", 0.1385, 0.0902, 0.7138], ["O", 0.5178, 0.8956, 0.4055], ["O", 0.8774, 0.7819, 0.0516], ["Zr", 0.2004, 0.1795, 0.2002], ["Zn", 0.8807, 0.6745, 0.9205], ["O", 0.4559, 0.0992, 0.5122], ["Zn", 0.644, 0.885, 0.7792], ["O", 0.8776, 0.5105, 0.9925], ["Zr", 0.7188, 0.4088, 0.9795], ["O", 0.7305, 0.8666, 0.2644], ["O", 0.3305, 0.243, 0.0611], ["O", 0.3983, 0.8189, 0.2077], ["O", 0.18, 0.9382, 0.6566], ["O", 0.9248, 0.8798, 0.7122], ["O", 0.7862, 0.6584, 0.7847], ["Zr", 0.3749, 0.1299, 0.9048], ["O", 0.4549, 0.5429, 0.71], ["Zr", 0.4642, 0.9223, 0.0807], ["O", 0.8976, 0.1005, 0.969], ["O", 0.9444, 0.5477, 0.541], ["O", 0.7245, 0.0058, 0.441], ["Zn", 0.5804, 0.5461, 0.4499], ["O", 0.1382, 0.5355, 0.3945], ["O", 0.0807, 0.1853, 0.0746], ["O", 0.2527, 0.0185, 0.2205], ["O", 0.5885, 0.301, 0.0344], ["O", 0.4565, 0.4209, 0.2393], ["Zn", 0.8633, 0.545, 0.6846], ["Zr", 0.3773, 0.0277, 0.3598], ["O", 0.2505, 0.5443, 0.9923], ["Zr", 0.3095, 0.466, 0.3363], ["Zr", 0.4745, 0.2619, 0.1735], ["Zn", 0.8666, 0.2611, 0.7318], ["Zn", 0.3954, 0.7057, 0.7179], ["Zr", 0.6738, 0.0486, 0.2824], ["Zn", 0.5412, 0.6971, 0.955], ["Zn", 0.4891, 0.4189, 0.8267], ["Zr", 0.1322, 0.9227, 0.4821], ["O", 0.733, 0.9873, 0.8707], ["O", 0.2203, 0.074, 0.4489], ["O", 0.2099, 0.1438, 0.8604], ["O", 0.949, 0.4079, 0.7344], ["Zn", 0.9077, 0.0036, 0.8255], ["O", 0.7504, 0.2768, 0.8609], ["O", 0.9707, 0.9611, 0.1697], ["Zn", 0.2422, 0.86, 0.9278], ["Zn", 0.8856, 0.5335, 0.1609], ["O", 0.0567, 0.3067, 0.4823], ["O", 0.9327, 0.6499, 0.2642], ["O", 0.6784, 0.8932, 0.6157], ["O", 0.4819, 0.6003, 0.0741], ["Zn", 0.8503, 0.9157, 0.5678], ["Zn", 0.3932, 0.1744, 0.6488], ["O", 0.9786, 0.0147, 0.4976], ["Zn", 0.2223, 0.3868, 0.0432], ["Zn", 0.5692, 0.5656, 0.2045], ["O", 0.6135, 0.5103, 0.8839], ["O", 0.8303, 0.2356, 0.5626], ["O", 0.6046, 0.8357, 0.0293], ["O", 0.6448, 0.6681, 0.5496], ["Zr", 0.6345, 0.6069, 0.7138], ["O", 0.0609, 0.8259, 0.3411], ["Zr", 0.7048, 0.143, 0.9731], ["O", 0.3859, 0.7825, 0.9777], ["Zn", 0.7554, 0.8951, 0.0253], ["Zn", 0.0627, 0.43, 0.6046], ["O", 0.3154, 0.3703, 0.4792], ["Zr", 0.9424, 0.173, 0.4428], ["Zr", 0.7501, 0.3408, 0.2583], ["O", 0.0865, 0.7577, 0.5592], ["O", 0.2463, 0.7382, 0.787], ["Zn", 0.586, 0.0112, 0.5473], ["O", 0.4116, 0.5713, 0.4596], ["Zn", 0.0622, 0.3948, 0.3303], ["Zn", 0.2266, 0.3214, 0.7795], ["O", 0.2799, 0.8699, 0.393], ["Zn", 0.0289, 0.8656, 0.036], ["O", 0.3112, 0.6317, 0.2709], ["Zn", 0.1965, 0.862, 0.2298], ["O", 0.4197, 0.0374, 0.7526], ["O", 0.392, 0.7872, 0.5725], ["O", 0.4066, 0.2862, 0.7973], ["O", 0.5031, 0.0391, 0.2217], ["Zn", 0.3546, 0.9233, 0.655], ["O", 0.9835, 0.1416, 0.7563], ["O", 0.6172, 0.2215, 0.2709], ["Zn", 0.1981, 0.5796, 0.8365], ["O", 0.747, 0.0453, 0.1214], ["O", 0.3259, 0.991, 0.994], ["O", 0.0478, 0.1729, 0.2914], ["O", 0.5775, 0.6792, 0.3321], ["Zr", 0.4076, 0.7428, 0.3879], ["O", 0.028, 0.6413, 0.8288], ["O", 0.7096, 0.4825, 0.1535], ["Zn", 0.9992, 0.464, 0.8832], ["O", 0.5489, 0.7498, 0.7939], ["O", 0.3561, 0.2022, 0.2964], ["Zn", 0.2175, 0.2371, 0.4848], ["O", 0.1685, 0.7811, 0.0882], ["O", 0.6798, 0.4263, 0.3974], ["O", 0.1976, 0.373, 0.2207], ["Zr", 0.3214, 0.6703, 0.0961], ["O", 0.8544, 0.7867, 0.4386], ["Zr", 0.8977, 0.8209, 0.2521], ["Zr", 0.9267, 0.1329, 0.1431], ["O", 0.536, 0.0827, 0.9878], ["O", 0.8024, 0.2692, 0.0918], ["O", 0.8273, 0.1683, 0.305], ["O", 0.2023, 0.4769, 0.6967]]}, "structure_after_r2scan": {"lattice_angstrom": [[11.599, 0.12, 0.075], [0.12, 11.5, -0.301], [0.075, -0.301, 11.586]], "sites_fractional": [["Zr", 0.0156, 0.655, 0.4303], ["Zn", 0.742, 0.3602, 0.532], ["Zr", 0.0728, 0.792, 0.736], ["Zn", 0.056, 0.1905, 0.9114], ["Zr", 0.6733, 0.8033, 0.4353], ["O", 0.7093, 0.4574, 0.6612], ["O", 0.119, 0.3562, 0.9163], ["O", 0.0778, 0.9001, 0.8845], ["O", 0.9121, 0.399, 0.2681], ["Zn", 0.3399, 0.4896, 0.5964], ["O", 0.2316, 0.2207, 0.6488], ["Zn", 0.1403, 0.0971, 0.7091], ["O", 0.5152, 0.8929, 0.4117], ["O", 0.8757, 0.7827, 0.0534], ["Zr", 0.2028, 0.1775, 0.1938], ["Zn", 0.8768, 0.6723, 0.9213], ["O", 0.454, 0.1074, 0.5099], ["Zn", 0.6354, 0.8903, 0.7759], ["O", 0.8741, 0.5097, 0.9907], ["Zr", 0.7151, 0.4127, 0.9777], ["O", 0.7304, 0.8641, 0.2662], ["O", 0.3282, 0.2419, 0.0594], ["O", 0.3991, 0.817, 0.2091], ["O", 0.1824, 0.9398, 0.6574], ["O", 0.9258, 0.8832, 0.7052], ["O", 0.7817, 0.6621, 0.7869], ["Zr", 0.376, 0.1302, 0.9046], ["O", 0.4573, 0.5428, 0.7074], ["Zr", 0.4574, 0.9211, 0.0852], ["O", 0.8959, 0.0932, 0.9703], ["O", 0.9505, 0.5544, 0.5457], ["O", 0.7225, 0.0091, 0.4443], ["Zn", 0.5774, 0.5462, 0.4499], ["O", 0.1382, 0.5357, 0.3908], ["O", 0.083, 0.1709, 0.0704], ["O", 0.2598, 0.0145, 0.2148], ["O", 0.5942, 0.3057, 0.0355], ["O", 0.4565, 0.4111, 0.2326], ["Zn", 0.8638, 0.5444, 0.6855], ["Zr", 0.3755, 0.027, 0.3615], ["O", 0.2525, 0.5422, 0.9904], ["Zr", 0.3117, 0.4609, 0.332], ["Zr", 0.4791, 0.2407, 0.1656], ["Zn", 0.8688, 0.2617, 0.7325], ["Zn", 0.3947, 0.7078, 0.717], ["Zr", 0.678, 0.048, 0.2849], ["Zn", 0.5415, 0.6942, 0.954], ["Zn", 0.4872, 0.4259, 0.8247], ["Zr", 0.1321, 0.9228, 0.4851], ["O", 0.7249, 0.9886, 0.8736], ["O", 0.2166, 0.0759, 0.4485], ["O", 0.2159, 0.1431, 0.8564], ["O", 0.9507, 0.4086, 0.7333], ["Zn", 0.9081, 0.0035, 0.8253], ["O", 0.7529, 0.2727, 0.8632], ["O", 0.9711, 0.9588, 0.1746], ["Zn", 0.2408, 0.8571, 0.9285], ["Zn", 0.8855, 0.5275, 0.1601], ["O", 0.0566, 0.3105, 0.4823], ["O", 0.9377, 0.6483, 0.2595], ["O", 0.6748, 0.8971, 0.6138], ["O", 0.4828, 0.5981, 0.0723], ["Zn", 0.8465, 0.9243, 0.5657], ["Zn", 0.3948, 0.1798, 0.6524], ["O", 0.9788, 0.0176, 0.4972], ["Zn", 0.2228, 0.3885, 0.0451], ["Zn", 0.5607, 0.5538, 0.2033], ["O", 0.6133, 0.5148, 0.8835], ["O", 0.8338, 0.2332, 0.5646], ["O", 0.6005, 0.8382, 0.0289], ["O", 0.647, 0.6684, 0.5501], ["Zr", 0.6346, 0.6098, 0.7108], ["O", 0.061, 0.8257, 0.3417], ["Zr", 0.7069, 0.1453, 0.9787], ["O", 0.3841, 0.7772, 0.9804], ["Zn", 0.7517, 0.8942, 0.0244], ["Zn", 0.0657, 0.4349, 0.607], ["O", 0.3131, 0.3721, 0.4752], ["Zr", 0.9475, 0.1747, 0.4405], ["Zr", 0.7502, 0.3414, 0.2565], ["O", 0.0907, 0.7595, 0.5562], ["O", 0.2438, 0.7387, 0.7857], ["Zn", 0.5826, 0.0162, 0.5475], ["O", 0.4095, 0.5699, 0.4579], ["Zn", 0.0608, 0.3935, 0.3303], ["Zn", 0.2276, 0.3283, 0.7836], ["O", 0.2796, 0.8713, 0.3932], ["Zn", 0.0271, 0.862, 0.0344], ["O", 0.3142, 0.6267, 0.2701], ["Zn", 0.1883, 0.8664, 0.2311], ["O", 0.4334, 0.0398, 0.7474], ["O", 0.3896, 0.7843, 0.5723], ["O", 0.4065, 0.2898, 0.8019], ["O", 0.5073, 0.035, 0.2304], ["Zn", 0.3553, 0.9255, 0.6566], ["O", 0.9854, 0.1423, 0.7617], ["O", 0.6213, 0.2205, 0.2647], ["Zn", 0.1969, 0.5859, 0.8414], ["O", 0.749, 0.043, 0.1227], ["O", 0.3311, 0.9886, 0.983], ["O", 0.0512, 0.1766, 0.2873], ["O", 0.5762, 0.6749, 0.3336], ["Zr", 0.4066, 0.7408, 0.3894], ["O", 0.0257, 0.6457, 0.8275], ["O", 0.7113, 0.4827, 0.1563], ["Zn", 0.9999, 0.4634, 0.8831], ["O", 0.5446, 0.7539, 0.7935], ["O", 0.3554, 0.2006, 0.2913], ["Zn", 0.2182, 0.2409, 0.4865], ["O", 0.1689, 0.7813, 0.0861], ["O", 0.6781, 0.422, 0.4017], ["O", 0.1959, 0.3705, 0.2172], ["Zr", 0.3231, 0.669, 0.0983], ["O", 0.8532, 0.7877, 0.4369], ["Zr", 0.8988, 0.8186, 0.2524], ["Zr", 0.9285, 0.1293, 0.1427], ["O", 0.5281, 0.0979, 0.0138], ["O", 0.8054, 0.2648, 0.093], ["O", 0.8294, 0.1682, 0.3075], ["O", 0.2039, 0.4789, 0.6999]]}, "run_times": ["r²SCAN and HSE06 on the channel's crystal in our DFT code (8 atoms): 8 s on 16 vCPUs (Intel Xeon).", "melt, quench and vibrations of the glass with PET-MAD, 6 runs (120 atoms): 1,782 to 2,508 s each on 4 vCPUs (AMD EPYC).", "r²SCAN relaxation of the glass in our DFT code, 6 runs (120 atoms): 256 to 1,045 s each on 16 vCPUs (Intel Xeon).", "levels of the glass in our DFT code, once with HSE06 and twice with dielectric-dependent PBE0, 6 runs (120 atoms): 547 to 1,359 s each on 16 vCPUs (Intel Xeon).", "melt and quench of the insulator on the channel with PET-MAD, 10 runs (288 atoms): 636 to 2,735 s each on 16 vCPUs (AMD EPYC, Intel Xeon).", "r²SCAN relaxation of the stack in our DFT code, 10 runs (384 atoms): 266 to 591 s each on 16 vCPUs (Intel Xeon)."]}